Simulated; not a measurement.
{"capacitor": "A film of wurtzite AlN (0001), 8 cation planes thick, at the polar bulk's lattice, between V(111) electrodes", "model": "It's a periodic stack at 0 K, which starts as one domain with abrupt, coherent interfaces, though the search may move their outermost anions. One slab of the electrode joins the film's top to the next image's bottom, which shorts the capacitor. The cell's area is 58.3 Å², each plane has 7 of the film's cations, and the electrodes are strained onto it. Unless a change is named, the film starts stoichiometric, in whole bilayers. Polarisation is counted from the flat, layered form's, so it points to the metal-polar face.", "method": "Plane-wave PAW DFT in VASP 6.6.1 at 520 eV, with 4 irreducible k-points, Gaussian smearing of 0.15 eV and no spin. For each face the learned potential PET-MAD proposed structures, from a basin-hopping search of the registry and the outermost atoms' places, at one orientation of the electrode. Where it found several low ones, they were ranked by three DFT steps each, in a film of 6 cation planes whose middle was held as in the bulk. The whole stack's atoms and its third cell vector were then relaxed in r²SCAN+rVV10, with PET-MAD proposing the steps. Every other method is a single point on that structure. A barrier is the distance from the Fermi level to the film's band edge, extrapolated to its outermost cations along the straight line of the electrostatic potential at its middle's atoms, whose slope is the field. In a polar (001) fluorite that line is fitted with a tail from each face, which falls to 31% a plane, so its field is the one that the middle would have without the faces' distortions. r²SCAN+rVV10's edges are those of a crystal that repeats the film's middle, on a Γ-centred mesh and without spin–orbit coupling. Each other method's edges are those, moved by its difference from r²SCAN+rVV10 in the bulk. r²SCAN+rVV10, PBEsol, LDA and RPBE, whose gaps are too small, are each self-consistent in the whole stack. The values with HSE06's edges keep r²SCAN+rVV10's potential and Fermi level in the stack. The polarisation is the Berry phase of the crystal that repeats the middle, and the displacement field adds the electrons' response to the film's field, by PBEsol's optical permittivity. A layer's offset is null where it lacks a fifth or more of the bulk's anions. A contact is a pair within 1.2 times the sum of its covalent radii, and isn't a bond where anions lie between two metals.", "known_errors": "These ideal interfaces miss our marks against measured ones, which are rough, oxidised and full of defects. Our 52 barriers with HSE06's edges are a mean of 0.6 eV (28%) off, counting three that we couldn't calculate as wholly wrong, and their changes between electrodes 0.47 eV (94%), with 71% of signs right. In GaN the Fermi level always came out too near the valence band, by up to 1.2 eV. In our own tests, HSE06 in the whole stack differed from its edges alone by a mean of 0.15 eV, and by up to 0.7 (25%). An electrode twice as thick moved two stacks' barriers by up to 0.07 eV (3%), and Quantum ESPRESSO matched VASP's PBEsol barriers to a mean of 0.01 eV (under 1%). The barriers' changes on switching also miss our mark. Eight are a mean of 0.7 eV (130%) from measured ones, which is worse than guessing no change. SrRuO₃'s screening length on BaTiO₃ is 2.1 and 3.4 times two measured ones. An electrode twice as thick moved two stacks' changes by 0.05 eV (14 and 10%). Faces of nearly the same energy can have very different barriers, and the search can miss a lower one. Between HfO₂, Hf₀.₅Zr₀.₅O₂ and ZrO₂ on one electrode, beyond the usual shift between those films, 30% of the barriers differed by over 0.25 eV (14% of their mean), and the worst by 2.5 eV, which can reverse the change on switching. So such a difference may come from the face that was found, and not from the film or electrode.", "numerical_checks": "The relaxation took 6 DFT points, and left a largest force of 0.028 eV/Å. A single point with spin ended with moments of up to 1.25 µB, on V, and an energy 0.163 eV a cell lower. A finer k-mesh moves PBEsol's barriers by up to 0.001 eV (0.0% of its gap), and the voltage across the film from -0.278 to -0.278 V (by 0%). Spin moves r²SCAN+rVV10's barriers by up to 0.022 eV (0.4% of its gap), and the voltage across the film from -0.240 to -0.281 V (by 17%).", "the_film's_bulk": {"lattice": "stress-free", "atoms_in_its_cell": 4, "that_cell's_r²SCAN+rVV10_edges_A": [3.101, 3.101, 4.968], "angles_deg": [90.0, 90.0, 120.0], "gaps_eV": {"r²SCAN+rVV10": 4.93, "PBEsol": 4.22, "LDA": 4.32, "RPBE": 4.34, "TASK": 6.01, "HSE06": 5.67}, "the_polar_phase's_r²SCAN+rVV10_polarisation_across_the_film_uC_per_cm2": 135.2, "its_PBEsol_optical_permittivity": 4.7}, "the_electrodes": {"crystal": "bcc V", "face": "V(111)", "r²SCAN+rVV10_bulk_a_b_c_A": [2.979, 2.979, 2.979], "principal_strains_to_fit_the_film_percent": [-2.6, -2.6], "atomic_planes": 10, "atoms_in_its_first_plane": {"V": 4}}, "on_switching": {"about": "The downward state is the upward one inverted. Each polarity has its own lowest interfaces, so these include any change in their bonding or registry, which a real electrode may not follow. The effective screening length is ε₀ times the barrier's change over the displacement field's, and is negative where that bonding outweighs the imperfect screening.", "either_electrode": {"electron_barrier_with_the_polarisation_pointing_away_less_towards_it_eV": {"r²SCAN+rVV10": 0.24, "PBEsol": 0.28, "LDA": 0.3, "RPBE": 0.26, "the_methods_agree_in_sign": "yes", "PBEsol_on_a_finer_k-mesh": 0.28, "r²SCAN+rVV10_with_spin": 0.28}, "r²SCAN+rVV10_effective_screening_length_A": 0.008}}, "polarised_upwards": {"outcome": "It stays polar, with 100% of the bulk's polarisation across its middle.", "between_the_outermost_cation_planes_A": 17.44, "barriers_at_the_bottom_and_top_eV": {"HSE06's edges on r²SCAN+rVV10's line-up": {"for_electrons": [2.72, 2.48], "for_holes": [2.94, 3.18]}, "r²SCAN+rVV10": {"for_electrons": [2.63, 2.39], "for_holes": [2.29, 2.53]}, "PBEsol": {"for_electrons": [2.21, 1.93], "for_holes": [2.0, 2.28]}, "LDA": {"for_electrons": [2.32, 2.02], "for_holes": [1.99, 2.29]}, "RPBE": {"for_electrons": [2.28, 2.02], "for_holes": [2.05, 2.31]}, "PBEsol_on_a_finer_k-mesh": {"for_electrons": [2.21, 1.93], "for_holes": [2.0, 2.28]}, "r²SCAN+rVV10_with_spin": {"for_electrons": [2.65, 2.37], "for_holes": [2.27, 2.55]}}, "upward_field_in_the_film_MV_per_cm": {"r²SCAN+rVV10": -1.4, "PBEsol": -1.6, "LDA": -1.7, "RPBE": -1.5}, "r²SCAN+rVV10_in_the_middle": {"upward_polarisation_of_its_structure_at_no_field_uC_per_cm2": 134.7, "upward_displacement_field_uC_per_cm2": 134.1, "strain_across_the_film_percent": 0.1}, "r²SCAN+rVV10_cation_planes_from_the_bottom": {"height_A": [0.0, 2.49, 4.97, 7.46, 9.94, 12.43, 14.91, 17.44], "cations'_offset_above_their_layer's_anions_A": [0.55, 0.58, 0.59, 0.59, 0.59, 0.59, 0.59, 0.62], "that_offset_in_the_bulk_A": [0.59, 0.59, 0.59, 0.59, 0.59, 0.59, 0.59, 0.59], "states_at_the_Fermi_level_per_eV_and_cation": [0.0087, 0.00066, 7.9e-05, 1.3e-05, 5.8e-05, 0.00046, 0.0035, 0.022], "cations'_mean_Bader_charge_e": [2.39, 2.4, 2.4, 2.4, 2.4, 2.4, 2.4, 1.94]}, "r²SCAN+rVV10_interfaces": {"bottom": {"outermost_cations_to_the_electrode's_first_plane_A": 2.29, "that_plane's_buckling_A": 0.33, "outermost_non-metals'_heights_beyond_those_cations_A": {"N": [0.21, 0.54, 0.54, 0.55, 0.67, 0.67, 0.68]}, "contacts_from_the_film_to_the_electrode": [{"pair": "N–V", "per_nm2": 12.0, "shortest_and_mean_A": [1.84, 1.99]}, {"pair": "Al–V", "per_nm2": 20.6, "shortest_and_mean_A": [2.83, 2.91]}], "Bader_charge_of_the_electrode's_nearer_half_e_per_nm2": 4.53, "outermost_non-metals'_mean_Bader_charges_e": {"N": -2.22}, "search": "PET-MAD relaxed 192 structures, and DFT tried 4. In J/m² over the chosen one they had 0.00, 0.06, 0.16, 0.18 in r²SCAN+rVV10, roughly, and 0.00, 0.05, 0.08, 0.10 on PET-MAD."}, "top": {"outermost_cations_to_the_electrode's_first_plane_A": 1.92, "that_plane's_buckling_A": 0.41, "outermost_non-metals'_heights_beyond_those_cations_A": {"N": [-0.72, -0.72, -0.72, -0.69, -0.5, -0.5, -0.5]}, "contacts_from_the_film_to_the_electrode": [{"pair": "N–V", "per_nm2": 5.1, "shortest_and_mean_A": [2.33, 2.33]}, {"pair": "Al–V", "per_nm2": 30.9, "shortest_and_mean_A": [2.48, 2.74]}], "Bader_charge_of_the_electrode's_nearer_half_e_per_nm2": -1.2, "outermost_non-metals'_mean_Bader_charges_e": {"N": -2.4}, "search": "PET-MAD relaxed 192 structures, and DFT tried 4. In J/m² over the chosen one they had 0.04, 0.00, 0.23, 0.18 in r²SCAN+rVV10, roughly, and -0.08, 0.00, 0.04, 0.05 on PET-MAD."}}, "r²SCAN+rVV10_structure": {"formula": "N56Al56V40", "cell_A": [[-1.55, 8.056, 0.0], [-7.752, 2.685, 0.0], [-3.083, -0.888, 29.365]], "only_these_atoms_are_printed": "those from 0.7 Å inside the outermost cations' planes to 3.7 Å outside", "atoms_x_y_z_A": "V -4.64 4.46 -3.27; V -5.69 8.68 -2.71; V -1.56 6.84 -2.68; V -8.22 5.96 -2.68; V -2.89 2.96 -2.38; V -6.84 3.71 -2.37; V -4.20 6.75 -2.37; V -1.54 0.90 -2.05; N -6.17 8.93 -0.68; N -7.78 6.26 -0.67; N -1.53 6.30 -0.67; N -3.09 3.54 -0.55; N -6.23 3.60 -0.54; N -4.61 6.29 -0.54; N -1.54 0.90 -0.21; Al -7.74 8.06 -0.14; Al -4.68 2.65 -0.05; Al -6.21 5.42 -0.05; Al -3.05 5.36 -0.05; Al -9.27 10.69 0.10; Al -1.51 2.74 0.10; Al -4.71 8.06 0.10; N -1.55 2.69 16.75; N -6.27 5.42 16.94; N -3.10 5.29 16.94; N -4.58 8.10 16.94; Al -7.90 6.41 17.41; Al -1.35 0.95 17.41; Al -3.15 3.38 17.42; Al -6.15 3.53 17.44; Al -6.27 8.93 17.44; Al -1.52 6.34 17.44; Al -4.65 6.27 17.49; V -3.04 5.05 19.25; V -4.40 8.28 19.26; V -6.51 5.49 19.26; V -7.73 9.86 19.66; V -1.53 2.70 19.68; V -2.36 6.93 20.12; V -5.22 3.97 20.13; V -6.36 7.92 20.14; V -3.77 2.28 20.79; V -8.56 7.55 20.79; V -7.81 3.65 20.80; V -4.64 6.26 20.97"}}, "notes_on_the_results": {"doubts": ["In this stack, the bottom electrode's plane 1, counted from the film, rearranged, with atoms 1.9 Å (rms) from its crystal's sites.", "In this stack, the top electrode's plane 1, counted from the film, rearranged, with atoms 0.5 Å (rms) from its crystal's sites."]}, "run_times": ["r²SCAN+rVV10 relaxation of the film's bulk crystal in VASP (4 atoms): 126 s on 32 vCPUs (AMD EPYC).", "r²SCAN+rVV10, PBEsol, LDA, RPBE, TASK band edges of the film's bulk crystal in VASP (4 atoms): 22 s on 32 vCPUs (AMD EPYC).", "HSE06 band edges of the film's bulk crystal in VASP (4 atoms): 49 s on 32 vCPUs (AMD EPYC).", "r²SCAN+rVV10 Berry phases and PBEsol optical permittivity of the film's bulk crystal in VASP (4 atoms): 206 s on 32 vCPUs (Intel Xeon).", "r²SCAN+rVV10 relaxation of an electrode's bulk crystal in VASP (2 atoms): 310 s on 16 vCPUs (AMD EPYC).", "search for an interface's structure with the learned potential PET-MAD, 2 runs (96 atoms): 251 to 695 s each on 32 vCPUs (AMD EPYC, Intel Xeon).", "first relaxation of a capacitor with the learned potential PET-MAD, 8 runs (124 to 152 atoms): 14 to 20 s each on 8 vCPUs (AMD EPYC, Intel Xeon).", "r²SCAN+rVV10 relaxation of a capacitor in VASP, with steps from PET-MAD, 8 runs (124 to 152 atoms): 1,874 to 3,349 s each on 32 vCPUs (AMD EPYC, Intel Xeon).", "r²SCAN+rVV10 single point of a capacitor in VASP, with Bader charges by critic2 (152 atoms): 1,535 s on 32 vCPUs (AMD EPYC).", "PBEsol, LDA, RPBE single points of a capacitor in VASP (152 atoms): 1,534 s on 32 vCPUs (AMD EPYC).", "PBEsol single point of a capacitor in VASP (152 atoms): 940 s on 32 vCPUs (Intel Xeon).", "r²SCAN+rVV10 single point of a capacitor with spin in VASP (152 atoms): 3,466 s on 32 vCPUs (Intel Xeon).", "single points of a capacitor in VASP, with no result: 1,910 s on 32 vCPUs (AMD EPYC).", "r²SCAN+rVV10 band edges and Berry phase of a crystal that repeats the film's middle in VASP (4 atoms): 51 s on 32 vCPUs (Intel Xeon)."]}